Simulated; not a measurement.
{"material": "amorphous Sn₂₉In₂₈Al₂₅Ga₁₈ oxide", "nominal_atomic_percent": {"Al": 9.45, "Ga": 6.81, "In": 10.59, "O": 62.19, "Sn": 10.96}, "how_its_cells_were_made": "The learned potential PET-MAD-S 1.6 cooled 6 melts of about 100 atoms (starting temperature 3500 to 3700 K) at 77 to 82 K/ps, with its pressure corrected to DFT's, to 45% of their starting temperature, and then to 300 K in a few ps. VASP, in r²SCAN+rVV10 without spin, then relaxed each glass's atoms and volume at 0 K. Springs kept the hot anions from pairing. So fast a quench leaves more disorder than a real glass has, and the composition may really crystallise or unmix.", "cell": "Number 6 of 6. One cell's values scatter about the glass's.", "atoms_in_the_cell": {"Al": 10, "Ga": 7, "In": 11, "O": 64, "Sn": 11}, "structure": {"method": "A learned potential's quench, last relaxed in r²SCAN+rVV10 by our DFT code.", "cubic_cell_side_angstrom": 10.855, "positions_angstrom": {"Al": [[7.12, 9.18, 10.52], [5.73, 4.03, 0.75], [0.09, 5.64, 0.8], [6.72, 8.46, 7.92], [3.37, 7.19, 2.6], [0.95, 1.67, 9.94], [3.41, 3.98, 3.45], [5.57, 7.45, 1.22], [10.4, 0.24, 5.72], [10.11, 5.16, 6.78]], "Ga": [[6.71, 1.16, 1.24], [4.22, 6.96, 7.45], [8.92, 3.17, 1.79], [1.99, 1.49, 6.99], [9.02, 5.6, 3.92], [4.11, 3.44, 6.22], [7.38, 0.48, 4.49]], "In": [[7.9, 6.13, 0.08], [1.66, 4.66, 8.69], [9.05, 0.18, 9.37], [0.51, 3.07, 4.26], [0.49, 0.31, 2.11], [5.78, 8.47, 4.67], [3.91, 10.26, 10.68], [6.77, 3.5, 4.15], [9.26, 8.45, 5.66], [8.39, 9.23, 2.46], [3.33, 1.92, 1.56]], "O": [[8.07, 2.18, 5.13], [7.8, 7.74, 9.36], [8.08, 4.46, 2.82], [8.07, 2.03, 9.12], [2.94, 5.74, 3.46], [1.5, 5.23, 10.64], [4.78, 3.49, 4.49], [6.4, 0.5, 6.22], [7.8, 10.59, 0.65], [4.95, 8.85, 7.68], [2.06, 2.92, 2.79], [6.76, 9.84, 3.5], [9.69, 4.21, 0.44], [0.08, 9.51, 6.49], [5.02, 1.12, 0.47], [5.09, 3.87, 10.01], [2.55, 2.22, 10.47], [5.41, 8.88, 0.06], [9.04, 7.5, 3.78], [9.29, 6.81, 6.97], [6.81, 1.56, 3.03], [7.38, 7.97, 1.12], [10.19, 9.34, 9.21], [1.02, 5.29, 6.85], [0.23, 2.97, 9.04], [10.59, 0.91, 0.08], [3.67, 1.54, 6.18], [9.26, 0.61, 7.19], [7.36, 5.31, 5.25], [4.48, 3.65, 1.95], [2.35, 3.87, 5.06], [6.01, 3.27, 7.15], [8.8, 3.86, 7.21], [4.23, 9.83, 4.95], [2.49, 10.18, 6.85], [2.91, 3.11, 7.9], [2.33, 8.47, 3.14], [7.61, 4.89, 9.27], [10.25, 5.33, 8.68], [6.12, 5.73, 0.94], [4.39, 0.51, 8.75], [1.22, 7.15, 1.19], [0.51, 1.76, 5.93], [2.49, 9.11, 9.83], [10.14, 2.11, 2.73], [10.53, 5.72, 2.56], [7.22, 8.57, 6.19], [1.3, 0.64, 8.55], [5.1, 7.52, 2.98], [10.18, 4.69, 5.03], [2.48, 0.05, 1.39], [0.9, 10.64, 4.25], [3.1, 7.62, 6.01], [0.77, 7.42, 4.86], [9.82, 6.82, 0.03], [3.81, 7.08, 0.91], [7.24, 2.93, 0.84], [3.32, 6.24, 8.89], [6.07, 6.69, 7.71], [9.08, 10.44, 4.64], [7.16, 10.0, 8.91], [0.98, 7.48, 8.66], [10.38, 9.29, 2.08], [4.01, 5.32, 6.43]], "Sn": [[2.19, 9.25, 5.02], [1.16, 9.48, 8.29], [7.03, 5.05, 7.26], [9.24, 3.69, 9.33], [4.2, 2.37, 9.31], [0.35, 7.66, 2.9], [9.83, 7.33, 8.93], [4.57, 10.66, 6.8], [2.24, 5.89, 5.43], [7.72, 1.9, 7.07], [2.35, 7.13, 10.37]]}}, "density": {"method": "The volume that VASP's r²SCAN+rVV10 gave after the learned potential's quench.", "known_error": "It was 4% from the measured density (root mean square) in 45 oxide glasses and dense films.", "g_per_cm3": 5.65}, "thermal_conductivity": {"method": "Calculated by the harmonic theory of Allen and Feldman, in r²SCAN+rVV10 without spin, by our plane-wave PAW DFT code. That relaxed the cell's atoms again at its volume, to 0.003 eV/Å, and found its force constants by perturbation theory, at 500 eV and Γ. They were interpolated to 4×4×4 wavevectors, with the long-ranged forces of the Born charges. A mode's diffusivity sums its couplings to the others by the heat flux, and we gave that sum's delta function a Gaussian's standard deviation of 1.2 meV, which is four spacings of the lower half of the modes. The modes have Bose–Einstein statistics, and the structure is frozen at every temperature. Anharmonicity, the long free paths of sound waves, any electrons' heat and a film's interfaces are left out.", "known_error": "It usually reads low, and it failed its check on films. For about 55 bulk oxide glasses at room temperature, it gave a median 0.8 of the measured value, and 0.65 to 1.1 for eight in ten. About a quarter of those were measured as diffusivities, which we multiplied by our own heat capacities. For 19 oxide and nitride films the median was 0.8 too, but that range was 0.5 to 1.6, and it predicted the changes between one laboratory's films no better than assuming none. In–Zn and In–Ga–Zn oxides read 0.45 to 0.75, and no oxide of Hf or Zr could be checked. Other temperatures are nearly unchecked, and the cold values can be much lower still, as Si₃N₄'s was at 100 K.", "at_300_k_w_per_m_k": 0.78, "along_x_y_and_z_at_300_k_w_per_m_k": [0.766, 0.783, 0.79], "by_temperature_w_per_m_k": {"100 K": 0.403, "150 K": 0.547, "200 K": 0.651, "250 K": 0.726, "300 K": 0.78, "400 K": 0.848, "500 K": 0.885, "600 K": 0.908}}, "dielectric_response": {"method": "Perturbation theory in r²SCAN+rVV10 by our DFT code, on a shifted 2×2×2 mesh, with the ions' part from the harmonic modes at Γ. One soft mode can dominate that part in a cell.", "known_error": "These weren't themselves checked against measurements. In 356 oxide cells both constants were a median 2% above those of a method in VASP, whose static constant erred by about 25% against measured oxides. That one was 1.6 to 1.8 times too high for five of nine films with much La or Zr, and only 0.4 to 0.6 of the four highest measured constants, those of Nb₂O₅, SrTa₂O₆, LaLuO₃ and a bismuth borate.", "electronic_dielectric_constant": 3.81, "static_dielectric_constant": 12.9, "mean_born_charges_e": {"Al": 2.85, "Ga": 3.05, "In": 3.23, "O": -2.01, "Sn": 3.95}}, "run_times": ["r²SCAN+rVV10 relaxation, perturbation theory with a field and Allen–Feldman sums in our DFT code (103 atoms): 965 s on 16 vCPUs (AMD EPYC)."]}